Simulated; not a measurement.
{"formula": "Co2TiAl", "space_group": "Fm-3m", "property": "cell", "units": {"volume": "Å³ per atom", "a": "Å"}, "notes": ["A calculated cell leaves out zero-point and thermal expansion, unless its method names them.", "The starting structure is a calculated one from the Materials Project, with 4 atoms in the primitive cell.", "Each ground state has the lowest of a few collinear magnetic orders, which needn't be the real crystal's.", "A method without structure_from relaxed the crystal itself. Its time sums all of its runs on this crystal, with any search of magnetic orders. A method with structure_from starts from that ground state, whose runs its time leaves out, and so does one with relaxed_again_from, which then relaxes the crystal by its own method. Runs on elements and free atoms, which many crystals share, are mostly left out too. Machines differ, so like runs' times can differ severalfold. K-points are counted before symmetry."], "calculated": {"learned potentials": [{"method": "MACE-MPA-0 (a learned potential that was trained on PBE), at its own relaxed structure and not DFT's", "program": "UPET 0.3.1; MACE 0.3.16; ASE 3.30", "calculation": "a look by learned potentials", "values": {"volume": 12.38}, "vCPU_hours": 0.3, "longest_run": "The learned potentials MACE-MPA-0, PET-MAD, PET-OMat and PET-OMATPES, relaxation in each (2 atoms): 41 s on 4 vCPUs (AMD EPYC)", "time_is_shared_with": ["PET-OMATPES", "PET-OMat"]}, {"method": "PET-OMat (a learned potential that was trained on PBE), at its own relaxed structure and not DFT's", "program": "UPET 0.3.1; MACE 0.3.16; ASE 3.30", "calculation": "a look by learned potentials", "values": {"volume": 12.3}, "vCPU_hours": 0.3, "longest_run": "The learned potentials MACE-MPA-0, PET-MAD, PET-OMat and PET-OMATPES, relaxation in each (2 atoms): 41 s on 4 vCPUs (AMD EPYC)", "time_is_shared_with": ["PET-OMATPES", "MACE-MPA-0"]}, {"method": "PET-OMATPES (a learned potential that was trained on r²SCAN), at its own relaxed structure and not DFT's", "program": "UPET 0.3.1; MACE 0.3.16; ASE 3.30", "calculation": "a look by learned potentials", "values": {"volume": 12.21}, "vCPU_hours": 0.3, "longest_run": "The learned potentials MACE-MPA-0, PET-MAD, PET-OMat and PET-OMATPES, relaxation in each (2 atoms): 41 s on 4 vCPUs (AMD EPYC)", "time_is_shared_with": ["PET-OMat", "MACE-MPA-0"]}], "the local density approximation": [{"method": "LDA", "program": "our DFT code", "values": {"volume": 11.55, "a": 5.697}, "magnetic_order": "ferromagnetic, undecided", "vCPU_hours": 0.22, "longest_run": "Our DFT code, LDA single point (4 atoms, 9×9×9 k-mesh, spin-polarised, light settings): 44 s on 4 vCPUs (Intel Xeon)"}], "GGAs": [{"method": "AM05", "program": "VASP 6.6.1", "values": {"volume": 11.93, "a": 5.757}, "magnetic_order": "ferromagnetic"}, {"method": "BLYP", "program": "our DFT code", "values": {"volume": 12.78, "a": 5.892}, "magnetic_order": "ferromagnetic", "vCPU_hours": 0.61, "longest_run": "Our DFT code, BLYP single point (8 atoms, 2,048 k-points, spin-polarised): 83 s on 4 vCPUs (Intel Xeon)"}, {"method": "PBE", "program": "VASP 6.6.1", "values": {"volume": 12.4, "a": 5.832}, "magnetic_order": "ferromagnetic"}, {"method": "PBE", "program": "our DFT code", "values": {"volume": 12.4, "a": 5.832}, "magnetic_order": "ferromagnetic", "vCPU_hours": 0.54, "longest_run": "Our DFT code, PBE single point (8 atoms, 2,048 k-points, spin-polarised): 85 s on 4 vCPUs (Intel Xeon)"}, {"method": "PBEsol", "program": "our DFT code", "values": {"volume": 11.96, "a": 5.762}, "magnetic_order": "ferromagnetic", "vCPU_hours": 0.46, "longest_run": "Our DFT code, PBEsol single point (16 atoms, 216 k-points, spin-polarised, light settings): 83 s on 4 vCPUs (Intel Xeon)"}, {"method": "PBEsol", "program": "VASP 6.6.1", "values": {"volume": 11.96, "a": 5.763}, "magnetic_order": "ferromagnetic"}, {"method": "revPBE", "program": "our DFT code", "values": {"volume": 12.62, "a": 5.866}, "magnetic_order": "ferromagnetic", "vCPU_hours": 0.63, "longest_run": "Our DFT code, revPBE single point (8 atoms, 2,048 k-points, spin-polarised): 78 s on 4 vCPUs (Intel Xeon)"}, {"method": "RPBE", "program": "our DFT code", "values": {"volume": 12.7, "a": 5.879}, "magnetic_order": "ferromagnetic", "vCPU_hours": 0.53, "longest_run": "Our DFT code, RPBE relaxation (8 atoms, 392 k-points, spin-polarised, 6 steps): 42 s on 4 vCPUs (Intel Xeon)"}], "GGAs with dispersion forces": [{"method": "BEEF-vdW", "program": "VASP 6.6.1", "values": {"volume": 12.49, "a": 5.847}, "magnetic_order": "ferromagnetic"}, {"method": "optB86b-vdW", "program": "VASP 6.6.1", "values": {"volume": 12.14, "a": 5.792}, "magnetic_order": "ferromagnetic"}, {"method": "optB88-vdW", "program": "VASP 6.6.1", "values": {"volume": 12.29, "a": 5.815}, "magnetic_order": "ferromagnetic"}, {"method": "PBE+D3", "program": "our DFT code", "values": {"volume": 11.96, "a": 5.762}, "magnetic_order": "ferromagnetic", "vCPU_hours": 0.47, "longest_run": "Our DFT code, PBE+D3 single point (8 atoms, 2,048 k-points, spin-polarised): 57 s on 4 vCPUs (Intel Xeon)"}, {"method": "rev-vdW-DF2", "program": "VASP 6.6.1", "values": {"volume": 12.17, "a": 5.796}, "magnetic_order": "ferromagnetic"}, {"method": "revPBE+D3", "program": "our DFT code", "values": {"volume": 11.77, "a": 5.732}, "magnetic_order": "ferromagnetic", "vCPU_hours": 0.5, "longest_run": "Our DFT code, revPBE+D3 single point (8 atoms, 2,048 k-points, spin-polarised): 76 s on 4 vCPUs (Intel Xeon)"}, {"method": "rVV10", "program": "VASP 6.6.1", "values": {"volume": 12.51, "a": 5.85}, "magnetic_order": "ferromagnetic"}, {"method": "vdW-DF-cx", "program": "VASP 6.6.1", "values": {"volume": 12.03, "a": 5.774}, "magnetic_order": "ferromagnetic"}, {"method": "vdW-DF2", "program": "VASP 6.6.1", "values": {"volume": 13.0, "a": 5.924}, "magnetic_order": "ferromagnetic"}, {"method": "vdW-DF3-opt2", "program": "VASP 6.6.1", "values": {"volume": 12.12, "a": 5.789}, "magnetic_order": "ferromagnetic"}], "meta-GGAs": [{"method": "LAK", "program": "VASP 6.6.1", "values": {"volume": 12.96, "a": 5.919}, "magnetic_order": "antiferromagnetic"}, {"method": "MS2", "program": "VASP 6.6.1", "notes": ["In our tests on magnetic metals, MS2's runs in VASP on one structure settled in states up to 0.17 eV per atom apart."], "values": {"volume": 12.32, "a": 5.82}, "magnetic_order": "antiferromagnetic"}, {"method": "revTPSS", "program": "VASP 6.6.1", "values": {"volume": 12.01, "a": 5.771}, "magnetic_order": "ferromagnetic"}, {"method": "r²SCAN", "program": "our DFT code", "values": {"volume": 12.32, "a": 5.82}, "magnetic_order": "antiferromagnetic", "vCPU_hours": 0.44, "longest_run": "Our DFT code, r²SCAN single point (4 atoms, 9×9×9 k-mesh, spin-polarised, light settings): 48 s on 4 vCPUs (Intel Xeon)"}, {"method": "r²SCAN", "program": "VASP 6.6.1", "values": {"volume": 12.3, "a": 5.817}, "magnetic_order": "antiferromagnetic"}, {"method": "r²SCAN", "program": "ABINIT 10.8.3", "values": {"volume": 12.39, "a": 5.83}, "magnetic_order": "antiferromagnetic"}, {"method": "r²SCAN+D3", "program": "our DFT code", "values": {"volume": 12.11, "a": 5.786}, "magnetic_order": "antiferromagnetic", "vCPU_hours": 0.37, "longest_run": "Our DFT code, r²SCAN+D3 single point (8 atoms, 864 k-points, spin-polarised): 44 s on 4 vCPUs (Intel Xeon)"}, {"method": "r²SCAN+D4", "program": "our DFT code", "values": {"volume": 12.22, "a": 5.804}, "magnetic_order": "antiferromagnetic", "vCPU_hours": 0.37, "longest_run": "Our DFT code, r²SCAN+D4 single point (8 atoms, 864 k-points, spin-polarised): 48 s on 4 vCPUs (Intel Xeon)"}, {"method": "r²SCAN+rVV10", "program": "our DFT code", "values": {"volume": 12.23, "a": 5.805}, "magnetic_order": "antiferromagnetic", "vCPU_hours": 0.29, "longest_run": "Our DFT code, r²SCAN+rVV10 single point (8 atoms, 432 k-points, spin-polarised, light settings): 31 s on 4 vCPUs (Intel Xeon)"}], "hybrid functionals": [{"method": "B3LYP", "program": "our DFT code", "values": {"volume": 12.86, "a": 5.903}, "magnetic_order": "antiferromagnetic", "vCPU_hours": 5.2, "longest_run": "Our DFT code, B3LYP relaxation (8 atoms, 216 k-points, spin-polarised, 5 steps): 6.9 min on 16 vCPUs (AMD EPYC)"}, {"method": "HSE06", "program": "our DFT code", "values": {"volume": 12.7, "a": 5.879}, "magnetic_order": "antiferromagnetic", "vCPU_hours": 6.3, "longest_run": "Our DFT code, HSE06 relaxation (8 atoms, 216 k-points, spin-polarised, 5 steps): 15 min on 16 vCPUs (AMD EPYC)"}, {"method": "HSE06+D3", "program": "our DFT code", "values": {"volume": 12.04, "a": 5.775}, "magnetic_order": "antiferromagnetic", "vCPU_hours": 3.0, "longest_run": "Our DFT code, HSE06+D3 relaxation (8 atoms, 216 k-points, spin-polarised, 5 steps): 5.5 min on 16 vCPUs (AMD EPYC)"}, {"method": "HSEsol", "program": "our DFT code", "values": {"volume": 12.27, "a": 5.811}, "magnetic_order": "antiferromagnetic", "vCPU_hours": 7.0, "longest_run": "Our DFT code, HSEsol relaxation (8 atoms, 216 k-points, spin-polarised, 4 steps): 16 min on 16 vCPUs (AMD EPYC)"}, {"method": "PBE0", "program": "our DFT code", "values": {"volume": 12.68, "a": 5.876}, "magnetic_order": "antiferromagnetic", "vCPU_hours": 4.5, "longest_run": "Our DFT code, PBE0 relaxation (8 atoms, 216 k-points, spin-polarised, 5 steps): 8.2 min on 16 vCPUs (AMD EPYC)"}, {"method": "r²SCAN0", "program": "our DFT code", "values": {"volume": 12.8, "a": 5.894}, "magnetic_order": "antiferromagnetic", "vCPU_hours": 4.6, "longest_run": "Our DFT code, r²SCAN0 relaxation (8 atoms, 216 k-points, spin-polarised, 5 steps): 6.2 min on 16 vCPUs (AMD EPYC)"}, {"method": "r²SCANh", "program": "our DFT code", "values": {"volume": 12.5, "a": 5.848}, "magnetic_order": "antiferromagnetic", "vCPU_hours": 3.7, "longest_run": "Our DFT code, r²SCANh relaxation (8 atoms, 216 k-points, spin-polarised, 6 steps): 6.4 min on 16 vCPUs (AMD EPYC)"}]}, "without_a_value": [{"methods": ["PBE+U in our DFT code"], "why": "Our set-up doesn't run it: PBE+U's Hubbard U and elements' energies were fitted to oxides, and don't hold in an alloy."}, {"methods": ["SCAN in VASP"], "why": "Our set-up doesn't run it."}, {"methods": ["OFR2 in VASP"], "why": "It gave no result. The structure did not settle into a minimum."}]}